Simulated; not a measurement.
{"formula": "Sr3BN3", "space_group": "P4/mmm", "property": "point defect", "of": {"defect": "Si on B's site"}, "method": {"name": "HSE06 supercell at one k-point, with the atoms held where r²SCAN left them after a search in PBEsol, and corrected for its size", "program": "VASP 6.6.1, with our DFT code for the band gap and the permittivities, and pydefect 0.10.1 for the correction"}, "notes": ["Charges from +1 to −3 were calculated, in a supercell of 56 atoms whose images lie 10.8 Å apart. There, at one mean-value k-point, away from Γ, VASP relaxed 13 defect structures with PBEsol, and then, with r²SCAN, the best at each charge that the defect held. A relaxation stops, often at its first step in the second functional, once it is predicted to gain under 4 meV more in the first or 8 meV in the second, and that gain is counted. One that runs out of steps may have up to 50 meV left. The size correction (after Kumagai and Oba) uses a static permittivity of 17 to 21 by axis.", "Only the nearest neighbours are listed, so longer bonds may be left out."], "caution": "Some of these results are doubtful; see the notes after them.", "structure": {"cell": {"a": 3.825, "c": 8.395}, "sites": [["Sr", "1a", 0, 0, 0], ["Sr", "2h", 0.5, 0.5, 0.2858], ["B", "1b", 0, 0, 0.5], ["N", "1c", 0.5, 0.5, 0], ["N", "2g", 0, 0, 0.3392]], "relaxed_in": "r²SCAN", "starting_structure": "a calculated one from the Open Quantum Materials Database"}, "values": {"host_band_gap_eV": 1.33, "stable_charges": null, "transition_levels": [{"charges": "0/-1", "above_valence_band_eV": null, "below_conduction_band_eV": null}]}, "ground_state": {"method": "r²SCAN", "program": "our DFT code", "energy_above_hull_meV_per_atom": 0, "magnetic_order": "none"}, "notes_on_the_results": {"notes": ["VASP then ran HSE06 on three of the defect's structures and on the perfect cell, with the atoms held. Those are the states that were stable in r²SCAN or might become so, and the hybrid hasn't tested any other charge. The valence-band top is the perfect cell's highest level, moved by r²SCAN's step from its k-point to the true top, and the gap of 1.3 eV is HSE06's by our DFT code.", "As the Fermi level rises through the gap, the defect's charge seems to go from 0 to −1. (0/−1) isn't settled, and came out shallow: no deeper state of its hole was found, and a hydrogen-like model with a calculated band mass of 0.82 free-electron masses binds it by roughly 0.03 eV. No positive state was found to be stable in the gap.", "Counting from the valence-band top, the study from r²SCAN's energies, in the same gap, has (0/−1) shallow, about 0.03 eV from the valence-band top by a hydrogen-like model. Not all of that study's levels are settled.", "At a charge of −1, it has 2 N at 1.68 Å, where B had 2 N at 1.35 Å, and lies 0.4 Å off the site.", "In HSE06 some of the charge is in a band at a charge of 0, so that state is left out.", "These further numbers aren't settled. A state at a charge of 0 isn't counted, since some of the charge is in a band. If it is counted, then by HSE06's own states, at 0, −1 and −2, (0/−1) lies 0.10 eV above the valence-band top. The energy of so spread a hole depends on the cell. At its one k-point, the perfect crystal's highest filled level lies 0.17 eV below the valence-band top, and the hole gains up to 0.13 eV by exchange with itself.", "The study in r²SCAN has this doubt. By a count of its electrons it could be a donor, but no run at a positive charge gave a state that is counted. r²SCAN's valence band lies above HSE06's, and may cover a donor level. So any level near that band may be wrong, and a positive charge may be stable.", "The remaining notes are on the crystal's structure and ground state.", "At its size, the gap in r²SCAN is typically 20 to 40% too narrow, by our tests, and can be under half the real one."], "on_the_method": {"known_error": "Twenty donors' levels were 0.13 eV from measured ones on average, but the eight deeper than 0.1 eV were 0.3 off and the worst 1.2."}}, "run_times": {"this_property": ["Our DFT code, r²SCAN single point (7 atoms, 72 k-points): 6 s on 4 vCPUs (Intel Xeon).", "Our DFT code, HSE06 single point (7 atoms, 128 k-points): 18 s on 16 vCPUs (Intel Xeon).", "Our DFT code, r²SCAN single point with band energies (7 atoms, 144 k-points, bands at 4 k-points): 8 s on 4 vCPUs (Intel Xeon).", "Our DFT code, r²SCAN DFPT Γ-point phonons, permittivity and Born charges with their ground state (7 atoms, 192 k-points, 605-point k-mesh for the density and further k-points of its own for the field's response): 23 s on 16 vCPUs (AMD EPYC).", "pydefect, finite-size charge corrections, 17 runs: 2 to 3 s each on 4 vCPUs, summing to 41 s.", "Its runs, timed or not, include those on the perfect crystal, and the semilocal search for the defect's structures."]}}